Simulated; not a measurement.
{"formula": "HfMo2", "space_group": "Fd-3m", "property": "relaxed structure and ground state", "method": {"name": "PBE", "program": "VASP 6.6.1", "in_general": "The crystal is relaxed with density functional theory in VASP, a plane-wave PAW code, using PBE, a GGA functional, with spin. DFT starts from a learned potential's guess (PET-MAD or PET-OMat) where that lies near the starting structure, and from the starting structure too where the guess goes far. A few collinear magnetic orders are tried wherever a moment survives, and the relaxation keeps the starting symmetry unless such an order lowers it. All this is at 0 K, for perfectly ordered crystals, without zero-point energy, spin–orbit coupling, a Hubbard U or long-range dispersion forces. VASP gives the energies, forces and stresses, and our own optimiser moves the atoms and the cell, with the stress corrected for the finite cutoff."}, "values": {"volume_Å3_per_atom": 18.07, "density_g_per_cm3": 11.35, "formation_energy_eV_per_atom": -0.163, "band_gap_eV": 0.0, "magnetic_order": "none"}, "structure": {"origin_choice": 2, "cell": {"a": 7.569}, "sites": [["Hf", "8a", 0.125, 0.125, 0.125], ["Mo", "16d", 0.5, 0.5, 0.5]], "relaxed_in": "PBE", "starting_structure": "a measured one from the Crystallography Open Database", "before_relaxation": {"space_group": "Fd-3m", "origin_choice": 2, "cell": {"a": 7.545}, "sites": [["Hf", "8a", 0.125, 0.125, 0.125], ["Mo", "16d", 0.5, 0.5, 0.5]]}}, "measured": ["Measured at an unlisted temperature: a = 7.545 Å (Rapp, Journal of the Less-Common Metals 21, 27, 1970; COD 1522747). The relaxed volume is 1.0% larger."], "notes_on_the_results": {"notes": ["Relaxed HfMo₂: space group Fd-3m, 6 atoms in the primitive cell, 18.07 Å³ per atom, 11.35 g/cm³", "Neighbours: Hf has 12 Mo at 3.14 Å and 4 Hf at 3.28 Å. Mo has 6 Mo at 2.68 Å and 6 Hf at 3.14 Å [icosahedron].", "Formation energy: −0.163 eV per atom, from hcp Hf (space group P6_3/mmc) and bcc Mo (space group Im-3m).", "Magnetism: no moments. No lower state came from starting with parallel spins.", "Band gap (PBE): none, so it is a metal. The density of states at the Fermi level, averaged over about 0.1 eV, is 0.51 per eV per atom."]}, "run_times": {"this_calculation": ["VASP, PBE single point, 4 runs (6 atoms): from 18 s (432 k-points) to 67 s (6×6×6 k-mesh, spin-polarised, light settings) on 16 vCPUs, summing to 2.1 min.", "The learned potential PET-OMat, finite-difference Hessian to precondition DFT's relaxation (6 atoms): 11 s on 4 vCPUs (AMD EPYC).", "VASP, PBE relaxation (6 atoms, 6×6×6 k-mesh, 2 steps): 26 s on 16 vCPUs (Intel Xeon).", "VASP, PBE single point with band energies (6 atoms, 432 k-points, bands at 45 k-points): 70 s on 16 vCPUs (AMD EPYC).", "Together these used 59 vCPU-minutes."]}}